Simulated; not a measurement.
{"fragment": "N2", "formula": "N2", "covered_by": "hfac*, 3 in the cell, or 1.9 a nm²", "abbreviations": {"hfac": "hexafluoroacetylacetonate, C5HO2F6"}, "face": "Ir(111)", "about": "Part of a network of reactions for the thermal atomic layer deposition of Ir on itself. The slab was cut from the crystal at rev-vdW-DF2's lattice (a = 3.859 Å), and is 11.1 Å thick, with its lowest 67% of atoms held. In rev-vdW-DF2's tests of this slab with Cl, CO and an adatom, a finer k-mesh than the energies' moved an energy of adsorption by up to 0.02 eV (1.0%), a wider cell (where the site was the same) by 0.05 eV (2.3%), and more held layers by 0.06 eV (2.9%), where the percentages are of those energies' mean size.", "method": "Plane-wave PAW DFT in our DFT code. rev-vdW-DF2 made the structures and vibrations, from starts that learned potentials proposed, and r²SCAN+rVV10, optB88-vdW and RPBE are single points on those structures. optB88-vdW is close kin to rev-vdW-DF2, so their agreement shows little. RPBE has no dispersion, so it binds large fragments too weakly, to the slab and to each other. A star marks what is adsorbed. Energies are electronic, with no zero-point energy unless they say so. PET-MAD ran with D3 dispersion. The slab is Ir150, with its lowest 100 atoms held, in a cell of 1.61 nm² by 30 Å, with a dipole correction. Its k-mesh is 2×2 shifted for structures and 3×3 shifted for energies, which are extrapolated from a Gaussian smearing of 0.2 eV. Each energy had a search for lower electronic states. rev-vdW-DF2's also tested for a magnet, and the other methods have spin only where it found one. In a bond or a structure the slab's atoms are marked (s) and the layer's (l), and z is from the slab's highest atom under the layer alone. Atoms count as bonded within 1.22 times the sum of their covalent radii plus 0.1 Å, and hollows of different stacking aren't told apart. Wavenumbers are with the slab held still, so by the reduced mass the stretch of a bond to one of its atoms is too low, by up to about half where that atom is much the lighter. The layer is held still too, so the stretch of a heavy atom's bond to one of its light atoms can be several times too low. The layer's copies are spectators, and whatever the equation names is added to them. Every structure has that same count, which stay whole on the slab but are arranged anew, and its energy is taken against the layer alone, as its own search arranged it, which needn't be the lowest way. What is added can squeeze the spectators into the rest of a small cell, which can cost more than on a wide face at this coverage. Only a metal atom that is added, bare or in a complex, may bond to spectators, and not if one of its ligands is their like. Any other bond to one counts as another species, and so as another step. Whether such a layer would form, or last at a process's temperature, isn't tested here.", "the_layer_alone_in_rev-vdW-DF2": {"copies_by_their_bonds": {"C to 1 Ir (×2); O to 1 Ir (×2)": 3}}, "known_errors": ["Against 9 binding energies of H, O and small molecules on Ru, Rh and Ir, derived from measurements, the mean absolute error was 0.33 eV (29% of the mean size) in rev-vdW-DF2, 0.49 (43%) in r²SCAN+rVV10, 0.33 (29%) in optB88-vdW and 0.29 (25%) in RPBE. In rev-vdW-DF2, all of them were too strong. RPBE's error is mostly that of NH₃ and two alkanes, which it binds too weakly or not at all. In rev-vdW-DF2, 7 differences between them of over 0.2 eV (0.61 on average) were 25% off, and 100% had the right sign. So rev-vdW-DF2 missed our pass mark (0.2 eV and 25%, with differences under 50% off and 85% right in sign). Trends between faces are barely tested. No measured case had a halogen, a precursor or a large ligand, or was on Mo or a compound.", "That check is of clean faces. Among spectators only two values were checked, water's binding among O on Ru and CO's barrier to burning among O on Rh (with 0.44 of a layer, against the measured 0.5), and the mean absolute error was 0.18 eV (20% of the mean size) in rev-vdW-DF2, 0.33 (37%) in r²SCAN+rVV10, 0.18 (21%) in optB88-vdW and 0.27 (30%) in RPBE. These are too few for a pass.", "A lower arrangement may exist. A fragment that is no step's reactant has seldom had such a start.", "Of 161 random states and tops on covered faces, a search twice as long from another seed found one lower by over 0.1 eV for 29 (18%), by 1.12 eV at most, and only a higher one for 25. It found one for 1 of the 2 that had none.", "In 14 random cases with no spin in the narrower cells, VASP's r²SCAN+rVV10 gave the saddles' heights over their two ends within 0.008 eV of this program's on average (1.0% of their mean size), and 0.04 eV at worst."], "search": "The learned potential PET-MAD relaxed 73 starts, and then 32 changes to the lowest. Another learned potential relaxed the lowest again. DFT relaxed 4 of the proposed structures.", "reaction": "N2(g) → N2*", "its_energy_eV": {"covered": {"rev-vdW-DF2": -0.46, "r²SCAN+rVV10": -0.62, "optB88-vdW": -0.47, "RPBE": 0.2, "range": "0.82 eV, 187% of their mean size (0.16 eV without RPBE)", "signs": "differ, but only by RPBE's"}, "clean": {"rev-vdW-DF2": -0.62, "r²SCAN+rVV10": -0.77, "optB88-vdW": -0.6, "RPBE": -0.18}}, "rise_from_the_clean_face_eV": {"rev-vdW-DF2": 0.17, "r²SCAN+rVV10": 0.15, "optB88-vdW": 0.13, "RPBE": 0.37, "range": "0.24 eV, 117% of their mean size (0.04 eV without RPBE)", "signs": "agree"}, "in_rev-vdW-DF2": {"bonded": "N to 1 Ir", "bonded_on_the_clean_face": "N to 1 Ir", "bonds_to_the_slab_Å": {"N2–Ir(s)": [1.94]}, "own_bonds_Å": {"N1–N2": 1.12}, "bader_charge_e": -0.12, "bader_charges_e": {"N1": 0.13, "N2": -0.25}, "work_function_eV": {"the_layer_alone": 6.14, "with_it": 6.1}, "wavenumbers_cm-1": "86 172 365 374 387 2176", "to_the_nearest_spectators_Å": ["N1–F(l) 2.63", "N1–F(l) 2.75", "N1–F(l) 3.17"], "structure_Å": "N1 0.00 0.00 3.07; N2 0.09 -0.15 1.97; Ir(s) 0.19 -0.32 0.04; F(l) 0.91 -2.38 3.74; F(l) -0.01 2.75 2.99; F(l) -2.72 1.28 4.08"}, "notes": ["Some of the clean face's values are from a cell of another width."], "run_times": ["a search for a fragment's layers with the learned potential PET-MAD (234 atoms): 5,997 s on 16 vCPUs (AMD EPYC).", "anneals by molecular dynamics, and relaxations with a learned potential, and not DFT (192 atoms): 169 s on one shared H100.", "relaxations with a learned potential, and not DFT, 2 runs (192 to 194 atoms): 1 to 3 s each on one shared H100.", "rev-vdW-DF2 relaxation of a slab in our DFT code, 8 runs (192 to 194 atoms): 476 to 752 s each on 16 vCPUs (AMD EPYC, Intel Xeon).", "a run of our DFT code that needed more memory, 3 runs (192 to 194 atoms): 269 to 481 s each on 16 vCPUs (AMD EPYC).", "a run of our DFT code that needed more memory (192 atoms): 1,212 s on 32 vCPUs (AMD EPYC).", "rev-vdW-DF2 single point on a slab in our DFT code, with a search for lower electronic states (192 atoms): 1,584 s on 60 vCPUs (Intel Xeon).", "a search for a fragment's poses with the learned potential PET-MAD (152 atoms): 238 s on 16 vCPUs (Intel Xeon).", "a search for a fragment's poses among spectators with the learned potential PET-MAD (194 atoms): 1,032 s on 16 vCPUs (AMD EPYC).", "rev-vdW-DF2 single point on a slab in our DFT code, with a search for lower electronic states, 2 runs (192 to 194 atoms): 930 to 1,171 s each on 32 vCPUs (AMD EPYC).", "r²SCAN+rVV10 single point on a slab in our DFT code, with a search for lower electronic states, 2 runs (192 to 194 atoms): 1,039 to 1,702 s each on 16 vCPUs (AMD EPYC, Intel Xeon).", "optB88-vdW single point on a slab in our DFT code, with a search for lower electronic states, 2 runs (192 to 194 atoms): 263 to 357 s each on 16 vCPUs (AMD EPYC).", "RPBE single point on a slab in our DFT code, with a search for lower electronic states, 2 runs (192 to 194 atoms): 271 to 304 s each on 16 vCPUs (AMD EPYC).", "rev-vdW-DF2 single point on a slab in our DFT code, with a search for lower electronic states (192 atoms): 203 s on 16 vCPUs (AMD EPYC).", "rev-vdW-DF2 force constants of an adsorbate by finite differences in our DFT code (194 atoms): 2,297 s on 16 vCPUs (Intel Xeon)."]}